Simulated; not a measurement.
{"reaction": "PtMe2(cod) + H2 → PtHMe(cod) + CH4", "what": "Exchange of Me in (1,5-cyclooctadiene)dimethylplatinum with H2, in the gas", "ligands": {"Me": "methyl", "cod": "1,5-cyclooctadiene"}, "about": "Each species is calculated as one uncharged molecule in vacuum, in its lowest form found, whatever its form in a real solid, liquid or vapour. Molecules are chosen to fill series, and some have never been made.", "series": ["Exchange of Me in PtMe2(cod) with a co-reactant, in the gas"], "method": {"program": "The DFT code, in Gaussian basis sets, with all electrons and scalar relativity (X2C).", "structures": "Shapes, conformers and spins were searched with the learned potential OrbMol-v2. The lowest few of each spin were then relaxed in PBE0-D3(BJ), which also gave the harmonic vibrations. That used x2c-TZVPPall on C and H, and the energies' basis on other atoms.", "energies": "Single points on those structures, each with a search for lower electronic states, in x2c-TZVPPall (quadruple zeta from K on) with added diffuse functions, and with no counterpoise correction. Open shells are unrestricted, and so is a singlet where that lowers it. Each species has the spin that is lowest in ωB97M-V, which is the main method. ωB97M(2) is a double hybrid. Its second-order term can fail badly for a partly filled d shell, above all in the first row.", "CCSD(T)": "On restricted Hartree–Fock orbitals, in x2c-TZVPPall, plus MP2's change on going to x2c-QZVPPall with added diffuse functions. Hf to Hg instead have cc-pwCVTZ-PP and cc-pwCVQZ-PP, with core potentials. The valence is correlated, with any shells just under it, and the rest is frozen. It isn't extrapolated to a complete basis.", "thermal_terms": "An ideal gas at 1 bar, of rigid rotors with PBE0-D3(BJ)'s unscaled harmonic vibrations. The entropy of modes under about 100 cm⁻¹ is damped by Grimme's formula. Only one conformer counts, so entropies and free energies of floppy molecules are rough. All the methods share these terms, and the spin–orbit shift.", "charges_and_bond_orders": "Intrinsic charges and spin populations come from the DFT code's own form of intrinsic atomic orbitals, and bond orders are Wiberg–Mayer indices in similar orbitals.", "spin_orbit_coupling": "Its shift is that of self-consistent two-component PBE0, in a triple-zeta basis with spin–orbit core potentials on heavy atoms. A light degenerate radical has its first-order lowering instead, and a free F, Cl or Br atom has its hydride's shift plus that lowering (an atom's from the DFT code's built-in PBE atom)."}, "check_against_measurements": "This reaction counts as unchecked, as the check had too few cases like it. On 30 measured exchange enthalpies (nearly all the mean, per ligand, of replacing all of a centre's halides, methyls or hydrides with HF or water), ωB97M-V is off by a mean of 5 kJ/mol (11%), and passes the marks that were set beforehand.", "check_of_the_search": "Of 139 random reactions that were searched again, with 2.5 times the effort and other random starts, 0 of 263 species and 2 of 32 saddles came out over 4 kJ/mol lower. The largest fall in a barrier was 41 kJ/mol (13%). The reaction enthalpies moved by a mean of 0.1 kJ/mol (0.04%). That leaves out 1 whose repeat hadn't ended.", "products_less_reactants": {"enthalpy_at_298_K_kJ_per_mol": {"ωB97M-V": -53.0, "PBE0-D3(BJ)": -53.5, "r²SCAN-D4": -50.3, "ωB97M(2)": -47.7, "CCSD(T)": -46.4}, "agreement": "The 5 values agree on its sign. They span 7 kJ/mol, or 13% of ωB97M-V's.", "its_parts_kJ_per_mol": {"ωB97M-V electronic energy": -65.8, "spin–orbit shift": 0.3, "PBE0-D3(BJ) zero-point energy": 16.2, "heating to 298 K": -3.6}, "PBE0-D3(BJ)_entropy_at_298_K_J_per_mol_K": 29, "ωB97M-V_Gibbs_energy_at_1_bar_kJ_per_mol": {"298 K": -62, "500 K": -67, "700 K": -70}, "D3(BJ)_dispersion's_part_of_PBE0's_value_kJ_per_mol": 8.6}, "barrier": {"path": "One step, in the reactant's spin, in which one molecule of the co-reactant binds to the centre, and passes a hydrogen to the leaving ligand's donor atom. No other mechanism was searched, and one may be faster. Oxidative addition followed by reductive elimination, a common path on a centre with d electrons to spare, wasn't searched.", "no_result": "In 32 tries the learned potential OrbMol-v2 found no saddle point that joins these reactants and products. That doesn't show that there is none."}, "species": [{"species": "PtMe2(cod)", "name": "(1,5-cyclooctadiene)dimethylplatinum", "formula": "C10H18Pt", "spin": "singlet", "spins_tried": ["singlet", "triplet"], "starts_relaxed": {"by the learned potential": 46, "by DFT, until clearly higher": 3}, "in_PBE0-D3(BJ)": {"bonds_to_the_centre": [{"ligand": "Me", "count": 2, "distances_Å": {"Pt–C": 2.052}, "bond_order": 0.7, "relaxed_force_constant_N_per_m": 246, "ligand's_intrinsic_charge_e": -0.34}, {"ligand": "cod", "count": 1, "binds": "by 4 of its 4 possible donor atoms", "distances_Å": {"Pt–C": [2.199, 2.2, 2.223, 2.224]}, "sum_of_those_bonds'_orders": 1.37, "ligand's_intrinsic_charge_e": -0.09}], "angles_degrees": {"C–Pt–C": [86], "C–Pt–cod": [137]}, "centre's_charge_e": {"intrinsic": 0.76, "Bader": 0.41}, "dipole_moment_D": 3.68, "highest_filled_level_eV": -6.27, "orbital_gap_eV": 5.4, "zero_point_energy_kJ_per_mol": 672.9, "entropy_at_298_K_J_per_mol_K": 458, "strongest_harmonic_infrared_bands_[cm⁻¹,km/mol]": [[3016, 110], [3027, 66], [3076, 68], [3089, 60], [3112, 85]], "atoms_Å": "Pt 0.000 0.000 0.000; C 1.460 0.282 -1.415; H 2.051 1.163 -1.147; H 2.141 -0.571 -1.490; H 1.032 0.471 -2.402; C -0.978 1.571 -0.885; H -0.290 2.379 -1.144; H -1.772 1.978 -0.252; H -1.433 1.224 -1.818; C -0.377 -0.507 3.037; C 1.112 -0.679 2.710; C 1.383 -1.113 1.297; C 0.659 -2.043 0.577; C -0.496 -2.848 1.123; C -1.861 -2.201 0.861; C -1.856 -0.701 0.952; C -1.177 0.057 1.886; H -0.471 0.168 3.890; H -0.812 -1.454 3.356; H 1.619 0.277 2.858; H 1.573 -1.380 3.416; H 2.366 -0.849 0.919; H 1.114 -2.422 -0.332; H -0.350 -3.019 2.190; H -0.484 -3.836 0.659; H -2.613 -2.618 1.543; H -2.189 -2.463 -0.147; H -2.644 -0.206 0.392; H -1.460 1.100 1.971"}}, {"species": "H2", "name": "hydrogen", "formula": "H2", "smiles": "[H][H]", "spin": "singlet"}, {"species": "PtHMe(cod)", "name": "(1,5-cyclooctadiene)hydrido(methyl)platinum", "formula": "C9H16Pt", "spin": "singlet", "spins_tried": ["singlet", "triplet"], "starts_relaxed": {"by the learned potential": 46, "by DFT, until clearly higher": 2}, "in_PBE0-D3(BJ)": {"bonds_to_the_centre": [{"ligand": "H", "count": 1, "distances_Å": {"Pt–H": 1.582}, "bond_order": 0.69, "relaxed_force_constant_N_per_m": 267, "ligand's_intrinsic_charge_e": -0.22}, {"ligand": "Me", "count": 1, "distances_Å": {"Pt–C": 2.051}, "bond_order": 0.7, "relaxed_force_constant_N_per_m": 248, "ligand's_intrinsic_charge_e": -0.35}, {"ligand": "cod", "count": 1, "binds": "by 4 of its 4 possible donor atoms", "distances_Å": {"Pt–C": [2.195, 2.221, 2.226, 2.251]}, "sum_of_those_bonds'_orders": 1.3, "ligand's_intrinsic_charge_e": -0.07}], "angles_degrees": {"C–Pt–H": [85], "C–Pt–cod": [138], "H–Pt–cod": [138]}, "centre's_charge_e": {"intrinsic": 0.64, "Bader": 0.31}, "dipole_moment_D": 3.83, "highest_filled_level_eV": -6.36, "orbital_gap_eV": 5.35, "zero_point_energy_kJ_per_mol": 598.0, "entropy_at_298_K_J_per_mol_K": 431, "strongest_harmonic_infrared_bands_[cm⁻¹,km/mol]": [[2201, 144], [3016, 57], [3027, 63], [3076, 64], [3110, 48]], "atoms_Å": "Pt 0.000 0.000 0.000; H 0.778 1.279 0.512; C -1.303 1.353 -0.822; H -1.812 1.914 -0.032; H -0.775 2.085 -1.437; H -2.065 0.868 -1.442; C -1.336 -2.425 1.197; C 0.118 -2.629 1.644; C 1.003 -1.438 1.363; C 1.772 -1.275 0.225; C 1.807 -2.198 -0.960; C 0.438 -2.766 -1.359; C -0.688 -1.774 -1.201; C -1.485 -1.657 -0.085; H -1.843 -3.394 1.116; H -1.869 -1.869 1.971; H 0.124 -2.823 2.719; H 0.542 -3.519 1.179; H 1.265 -0.830 2.222; H 2.599 -0.575 0.281; H 2.212 -1.630 -1.800; H 2.513 -3.019 -0.780; H 0.215 -3.667 -0.789; H 0.483 -3.077 -2.405; H -1.046 -1.306 -2.112; H -2.427 -1.130 -0.200"}}, {"species": "CH4", "name": "methane", "formula": "CH4", "smiles": "C", "spin": "singlet"}], "run_times": ["search over shapes, conformers and spins, with the learned potential OrbMol-v2, 4 runs (2 to 29 atoms): 10 to 321 s each on 4 vCPUs (AMD EPYC).", "PBE0-D3(BJ) relaxations and vibrations, in the DFT code, 2 runs (26 to 29 atoms): 313 to 319 s each on 16 vCPUs (AMD EPYC).", "single points in four functionals, with PBE0's charges and bond orders, in the DFT code, 2 runs (26 to 29 atoms): 141 to 194 s each on 16 vCPUs (AMD EPYC).", "PBE0-D3(BJ) relaxations and vibrations, in the DFT code, 2 runs (2 to 5 atoms): 3 to 7 s each on 4 vCPUs (AMD EPYC).", "single points in four functionals, with PBE0's charges and bond orders, in the DFT code, 2 runs (2 to 5 atoms): 10 to 14 s each on 4 vCPUs (AMD EPYC).", "PBE0 single points without and with spin–orbit coupling, in the DFT code, 2 runs (26 to 29 atoms): 21 to 29 s each on 8 vCPUs (AMD EPYC).", "CCSD(T) in a triple-zeta basis, and MP2 in a quadruple-zeta one, in the DFT code, 2 runs (26 to 29 atoms): 39 to 65 s each on one H200.", "PBE0 single points without and with spin–orbit coupling, in the DFT code, 2 runs (2 to 5 atoms): 3 s each on 4 vCPUs (AMD EPYC).", "CCSD(T) in a triple-zeta basis, and MP2 in a quadruple-zeta one, in the DFT code, 2 runs (2 to 5 atoms): 3 to 5 s each on 4 vCPUs (AMD EPYC).", "search for the saddle point, with the learned potential OrbMol-v2 (31 atoms): 1,323 s on 4 vCPUs (AMD EPYC)."]}